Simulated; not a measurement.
{"formula": "YCoIrGe2", "space_group": "I-4m2", "property": "electric field gradients and quadrupole couplings", "method": {"name": "r²SCAN", "program": "dft", "known_error": "These runs use the DFT code's usual PAW data, as the ground state did."}, "notes": ["The gradients are for atoms at rest. Vzz is the tensor's principal value of largest size. A coupling is the size of eQVzz/h, for the isotope's tabulated quadrupole moment Q (Stone, IAEA, INDC(NDS)-0833, 2021).", "Spin–orbit coupling is left out, which can move the gradients at and beside Ir. In our tests it moved some heavy elements' by next to nothing, and Bi's in Bi₂Se₃ by over half.", "The gradients are those of the magnetic state, whose order, uneven filling of the orbitals or slight distortion can give a site a gradient or an asymmetry that the structure's symmetry forbids. Where it makes a site's atoms differ, the largest is given. An NQR line leaves out the hyperfine field of that order, which would split it.", "The remaining notes are on the crystal's structure and ground state.", "r²SCAN puts the magnetic metals Cr, Fe and Co too low in energy beside many of their compounds, so one that has been made can seem unstable, most of all where that element is among its competing phases."], "caution": "Some of these results are doubtful; see the notes after them.", "values": {"sites": {"Y": {"Vzz_1e21_V_per_m2": -3.33, "asymmetry": 0.01}, "Co": {"Vzz_1e21_V_per_m2": -2.88, "asymmetry": 0.06, "isotope": "59Co", "quadrupole_coupling_size_MHz": 29.3, "highest_NQR_line_MHz": 6.27}, "Ir": {"Vzz_1e21_V_per_m2": -3.48, "asymmetry": 0.02, "Vzz_axis": "along c", "isotope": "191Ir", "quadrupole_coupling_size_MHz": 68.6, "highest_NQR_line_MHz": 34.3}, "Ge": {"Vzz_1e21_V_per_m2": 4.98, "asymmetry": 0.71, "isotope": "73Ge", "quadrupole_coupling_size_MHz": 23.6, "highest_NQR_line_MHz": 3.77}}}, "structure": {"cell": {"a": 4.042, "c": 10.228}, "sites": [["Y", "2a", 0, 0, 0], ["Co", "2c", 0, 0.5, 0.25], ["Ir", "2d", 0, 0.5, 0.75], ["Ge", "4e", 0, 0, 0.3767]], "relaxed_in": "r²SCAN", "starting_structure": "a calculated one from the Alexandria database"}, "ground_state": {"method": "r²SCAN", "program": "dft", "energy_above_hull_meV_per_atom": 23, "magnetic_order": "antiferromagnetic"}, "notes_on_the_results": {"notes": ["By Löwdin's projections in the DFT code, Ir's d orbitals hold 8.13 electrons, and dxy + dx²−y² − (dxz + dyz)/2 − dz² is −0.07, with z along the axis of Vzz. These counts move charge from anions to cations, so they compare only between sites with like neighbours, and to about 0.03 electron. A positive imbalance makes Vzz more positive, but uneven p orbitals, which aren't counted, often outweigh it.", "The gradient at Ir is less sure than the known error says.", "At Y, Co and Ge, a coarser mesh of k-points may change the gradient by up to a quarter, or by 0.04 × 10²¹ V/m² where it is small.", "The remaining notes are on the crystal's structure and ground state.", "Only some starts reach its moments, and DFT often gives such a metal moments that the real one lacks, so this one's may not be real."]}, "run_times": {"this_property": ["r²SCAN single point with electric field gradients (10 atoms, 2,800 k-points, spin-polarised): 5.7 min on 16 vCPUs (Intel Xeon).", "r²SCAN single point with electric field gradients on a coarser k-mesh as a check (10 atoms, 1,152 k-points, spin-polarised): 2.0 min on 16 vCPUs (Intel Xeon).", "r²SCAN single point (10 atoms, 576 k-points, spin-polarised): 74 s on 16 vCPUs (AMD EPYC).", "Together these used 2.4 vCPU-hours."]}}